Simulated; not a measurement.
{"material": "amorphous SiO₂/largely crystalline HfO₂ with an oxide layer of 50% Gd and 50% Sm", "family": "dipole layers between amorphous silica and largely crystalline hafnia", "design": {"dopant": "Sm", "codopant": "Gd", "share": 50}, "added_cations_1e14_per_cm2": {"Gd": 3.63, "Sm": 3.63}, "method": "Learned potentials made this structure. NEP89 quenched the two films, and PET-MAD relaxed them, and then, with every mass set to 25 u, melted the middle of the stack at 5000 K, held it at 3200 K for 4.5 ps, cooled it to 1400 K in 9 ps and then to 100 K, and relaxed it. r²SCAN in VASP at 420 eV (PAW, Γ point, dipole correction) then relaxed it for up to 12 steps, towards 0.12 eV/Å. Atoms tagged 0 stayed where the potentials put them, and those tagged 2 moved as one body. A threshold shift is the vacuum step of a blank, which is the same stack with a layer of HfO₂, less this stack's. The learned potential is poor for open 4f shells, so it melted Y in place of Gd, and only the DFT relaxation tells the two apart. There Gd is trivalent, with its 4f electrons held in the core, so their levels are left out of the gap. The learned potential is poor for open 4f shells, so it melted Y in place of Sm, and only the DFT relaxation tells the two apart. There Sm is trivalent, with its 4f electrons held in the core, so their levels are left out of the gap. Our DFT code has no PAW file of Eu, Gd or Yb with 4f in the core, so VASP calculated these cells. The undoped ones are our DFT code's.", "check_against_measurements": "This method missed its check: for six elements, differences between mean shifts were 0.32 V off, where 0.25 was allowed and predicting no change gives 0.44. That supports a large change's direction, and not its size. The other quantities are unchecked. Measured with Gd alone, in other stacks: about −0.35 V from a cap of unknown dose, though +0.11 V without the gate's silicon overlayer (Caraveo-Frescas et al., Applied Physics Letters, 2012). No measured shift was compared for Sm.", "limits": "There is no silicon channel, gate metal or fixed charge, and the layer was put at the interface by hand. The potentials have no explicit long-range electrostatics. PET-MAD's energies favour large dipoles more than r²SCAN's do, so it probably exaggerates differences between layers. The slab's free faces can set its gap. The melt's height is fixed by an assumed volume for each oxide, which the added thickness mostly repeats.", "note": "This is one small glass. Its step scatters from glass to glass by 0.6 to 1.2 V, depending on the layer, so only the mean of many is a prediction. A state's shares are of its weight inside VASP's PAW spheres, and another division would give other shares.", "caution": "Some of these results are doubtful; see the notes after them.", "zero_of_the_shifts": "The blank only adds HfO₂ to HfO₂, which should shift nothing, yet its vacuum step lies 0.26 ± 0.05 V from that of the stack with no layer, for an unknown cause. So the zero of these shifts is unsure by about that much, and those from the blank were mostly more negative than the measured ones.", "threshold_shift_of_all_cells_V": {"mean": -0.564, "standard_error": 0.083, "cells": 127, "mean_from_the_stack_with_no_layer": -0.296}, "r2SCAN": {"vacuum_step_hafnia_less_silica_eV": -0.63, "slab_gap_eV": 4.273, "highest_filled_state_shares": {"O": 0.95, "Si": 0.0, "Hf": 0.05, "Gd": 0.0, "Sm": 0.0}, "lowest_empty_state_shares": {"O": 0.22, "Si": 0.02, "Hf": 0.53, "Gd": 0.11, "Sm": 0.12}, "threshold_shift_V": -0.895, "largest_force_left_eV_per_angstrom": 0.114, "dopants": {"Gd": {"effective_coordination_number": 5.89, "oxygen_bond_angstrom": 2.314, "share_of_its_oxygens_on_Si": 0.59, "share_of_its_oxygens_on_Hf": 0.55}, "Sm": {"effective_coordination_number": 5.37, "oxygen_bond_angstrom": 2.351, "share_of_its_oxygens_on_Si": 0.52, "share_of_its_oxygens_on_Hf": 0.48}}, "Si_O_Si_bridges": 40, "oxygens_on_one_Si": 16, "O_O_bonds": 0}, "structure_from_the_learned_potentials": {"cell_angstrom": [10.5, 10.5, 29.0], "elements": "O Si Si O O O Si O O O O Si O Si Si O Si Si O O O Si Si O O O O O O O O O Si O O O Si Si O O O Si O O O O Si O Si O Si O O O O Si O O Si Si O O Si Si O O Si O Si O O O Hf O O Hf O O Hf O O O Hf Hf Hf O O Hf O O Hf O O Hf O O O Hf O O O O O O Hf Hf O O O O O O O O O O O Hf Hf O O O O O O Hf Hf O O Hf O O Hf Hf Hf O O O O Hf O Hf Hf Hf Gd Gd O Sm O Sm O O O O Sm O Sm O O Gd O O Gd O", "tags": "11011110011110101111101110110111100101000000001100000110011111001001000012212211222112212211122211111112211121121222122111212212221122222111122111111111111111111111", "positions_angstrom": [[1.312, 2.325, 9.372], [1.874, 8.219, 9.267], [0.545, 3.571, 8.718], [2.284, 9.291, 14.656], [0.222, 4.567, 9.962], [9.002, 5.057, 11.819], [7.986, 5.622, 10.702], [4.433, 6.752, 5.131], [5.133, 9.379, 5.627], [8.047, 8.936, 10.062], [4.83, 5.462, 9.349], [0.101, 4.683, 11.59], [1.454, 1.165, 13.536], [8.955, 9.348, 6.767], [7.706, 8.317, 11.568], [5.259, 4.156, 5.187], [1.986, 2.877, 16.078], [10.43, 8.993, 11.356], [0.236, 3.159, 12.204], [5.214, 1.743, 10.116], [8.02, 1.544, 14.121], [8.358, 6.497, 8.021], [3.991, 9.389, 11.054], [7.104, 6.815, 11.388], [3.395, 2.862, 11.868], [4.256, 7.725, 7.568], [8.83, 6.408, 9.546], [1.074, 5.753, 12.312], [6.817, 6.023, 7.945], [6.994, 9.196, 12.675], [3.326, 1.946, 15.878], [9.273, 8.223, 12.159], [5.882, 0.45, 9.343], [9.848, 2.943, 7.743], [9.446, 10.3, 7.981], [3.779, 0.373, 11.806], [4.066, 5.213, 5.565], [4.59, 1.803, 11.606], [5.896, 3.523, 7.597], [5.955, 1.586, 5.672], [10.474, 4.151, 5.454], [6.244, 3.152, 6.051], [1.408, 8.662, 7.804], [2.59, 8.597, 5.564], [10.284, 9.016, 5.842], [8.441, 7.936, 7.341], [6.441, 1.827, 14.228], [1.082, 9.337, 12.442], [6.064, 0.06, 6.285], [7.864, 3.404, 5.865], [1.165, 8.214, 6.271], [2.559, 4.74, 5.117], [1.379, 4.453, 7.62], [7.484, 0.789, 9.435], [2.784, 9.403, 9.922], [1.242, 4.994, 6.069], [0.971, 6.608, 6.1], [2.59, 6.766, 9.24], [1.108, 10.143, 13.959], [8.76, 10.286, 9.479], [5.375, 9.643, 10.198], [7.104, 4.442, 9.965], [9.262, 3.897, 6.529], [3.867, 6.323, 8.358], [3.799, 8.161, 12.032], [5.434, 0.229, 7.785], [4.122, 8.143, 5.97], [0.568, 8.073, 10.212], [6.134, 4.733, 8.658], [9.126, 5.378, 7.171], [7.634, 10.082, 6.128], [3.843, 5.244, 7.164], [2.032, 10.365, 19.738], [5.511, 7.644, 22.066], [5.51, 10.367, 21.873], [10.481, 2.158, 18.413], [9.011, 7.644, 22.065], [7.263, 5.158, 23.827], [7.334, 3.862, 16.779], [8.996, 4.146, 15.396], [9.013, 10.367, 21.873], [0.26, 2.717, 23.878], [9.011, 3.865, 23.454], [9.675, 5.993, 15.868], [9.041, 10.201, 19.728], [3.76, 5.158, 23.828], [9.009, 2.393, 22.065], [2.999, 5.973, 16.381], [3.76, 7.966, 23.88], [7.26, 2.716, 23.883], [9.203, 5.06, 19.605], [0.33, 9.188, 19.992], [5.777, 0.459, 14.709], [9.012, 9.114, 23.456], [0.261, 7.966, 23.879], [0.262, 10.408, 23.83], [5.629, 2.23, 12.808], [2.051, 5.013, 19.787], [0.434, 3.827, 19.603], [8.786, 7.746, 15.766], [7.21, 0.573, 20.165], [8.734, 3.505, 18.268], [9.734, 5.964, 17.823], [0.26, 5.158, 23.828], [2.011, 3.864, 23.454], [7.198, 7.72, 17.402], [3.787, 6.367, 20.262], [7.296, 5.769, 19.928], [7.261, 10.407, 23.83], [3.871, 1.102, 20.216], [2.184, 9.084, 18.154], [9.013, 5.118, 21.87], [3.677, 3.849, 19.792], [2.012, 10.367, 21.873], [5.512, 5.118, 21.872], [5.512, 2.393, 22.067], [9.259, 0.683, 18.042], [5.512, 3.864, 23.454], [7.26, 6.529, 22.354], [2.518, 3.996, 17.179], [1.129, 6.457, 15.593], [0.244, 6.329, 20.218], [2.011, 2.392, 22.065], [5.918, 3.529, 18.236], [3.761, 2.717, 23.88], [3.761, 1.278, 22.356], [5.359, 5.027, 19.559], [7.262, 7.966, 23.882], [2.01, 5.118, 21.871], [2.011, 9.114, 23.455], [1.907, 1.431, 18.412], [3.695, 9.1, 20.163], [0.26, 6.528, 22.353], [5.512, 9.114, 23.456], [0.26, 1.278, 22.355], [2.01, 7.644, 22.063], [3.761, 10.408, 23.831], [3.761, 7.805, 16.525], [1.748, 3.628, 14.665], [3.758, 7.756, 18.657], [4.659, 5.911, 17.911], [7.26, 1.278, 22.356], [3.76, 6.529, 22.354], [5.39, 10.207, 19.741], [3.962, 2.293, 18.23], [7.89, 9.637, 14.598], [6.098, 3.114, 15.196], [1.541, 1.588, 11.308], [0.118, 1.147, 20.238], [0.349, 7.843, 18.379], [7.267, 5.766, 16.788], [3.657, 5.643, 14.483], [4.856, 0.314, 17.88], [9.98, 10.46, 10.638], [2.351, 7.183, 13.345], [8.602, 8.524, 18.609], [4.277, 9.92, 15.939], [2.093, 6.41, 18.295], [6.407, 8.903, 16.106], [10.123, 2.373, 14.27], [0.507, 2.29, 16.393], [5.775, 8.352, 18.795], [3.805, 3.525, 13.992], [10.097, 10.299, 14.517]]}, "structure_after_r2SCAN": {"cell_angstrom": [10.5, 10.5, 29.0], "elements": "O Si Si O O O Si O O O O Si O Si Si O Si Si O O O Si Si O O O O O O O O O Si O O O Si Si O O O Si O O O O Si O Si O Si O O O O Si O O Si Si O O Si Si O O Si O Si O O O Hf O O Hf O O Hf O O O Hf Hf Hf O O Hf O O Hf O O Hf O O O Hf O O O O O O Hf Hf O O O O O O O O O O O Hf Hf O O O O O O Hf Hf O O Hf O O Hf Hf Hf O O O O Hf O Hf Hf Hf Gd Gd O Sm O Sm O O O O Sm O Sm O O Gd O O Gd O", "tags": "11011110011110101111101110110111100101000000001100000110011111001001000012212211222112212211122211111112211121121222122111212212221122222111122111111111111111111111", "positions_angstrom": [[1.338, 2.324, 9.312], [1.862, 8.229, 9.273], [0.545, 3.571, 8.718], [2.067, 9.242, 14.648], [0.159, 4.557, 9.932], [8.948, 5.009, 11.814], [7.958, 5.595, 10.692], [4.433, 6.752, 5.131], [5.133, 9.379, 5.627], [7.986, 8.902, 9.983], [4.83, 5.464, 9.348], [0.043, 4.622, 11.558], [1.419, 1.175, 13.564], [8.955, 9.348, 6.767], [7.629, 8.292, 11.492], [5.259, 4.156, 5.187], [1.813, 2.916, 16.046], [10.356, 8.968, 11.322], [0.171, 3.088, 12.117], [5.161, 1.754, 10.043], [7.894, 1.524, 14.061], [8.358, 6.497, 8.021], [3.984, 9.406, 11.041], [7.043, 6.779, 11.35], [3.33, 2.859, 11.772], [4.256, 7.725, 7.568], [8.812, 6.4, 9.553], [0.996, 5.7, 12.267], [6.817, 6.023, 7.945], [6.896, 9.2, 12.552], [3.171, 2.017, 15.816], [9.192, 8.191, 12.101], [5.856, 0.456, 9.331], [9.848, 2.943, 7.743], [9.446, 10.3, 7.981], [3.794, 0.386, 11.786], [4.066, 5.213, 5.565], [4.552, 1.84, 11.536], [5.896, 3.523, 7.597], [5.955, 1.586, 5.672], [10.474, 4.151, 5.454], [6.244, 3.152, 6.051], [1.408, 8.662, 7.804], [2.59, 8.597, 5.564], [10.284, 9.016, 5.842], [8.441, 7.936, 7.341], [6.322, 1.827, 14.15], [0.985, 9.413, 12.387], [6.064, 0.06, 6.285], [7.864, 3.404, 5.865], [1.165, 8.214, 6.271], [2.559, 4.74, 5.117], [1.379, 4.453, 7.62], [7.457, 0.792, 9.432], [2.735, 9.444, 9.936], [1.242, 4.994, 6.069], [0.971, 6.608, 6.1], [2.602, 6.787, 9.25], [0.98, 10.167, 13.929], [8.707, 10.268, 9.45], [5.348, 9.639, 10.159], [7.096, 4.408, 9.95], [9.262, 3.897, 6.529], [3.867, 6.323, 8.358], [3.791, 8.177, 12.004], [5.434, 0.229, 7.785], [4.122, 8.143, 5.97], [0.545, 8.065, 10.198], [6.134, 4.733, 8.658], [9.126, 5.378, 7.171], [7.634, 10.082, 6.128], [3.843, 5.244, 7.164], [1.909, 10.384, 19.545], [5.368, 7.638, 21.874], [5.366, 10.361, 21.681], [10.316, 2.174, 18.318], [8.867, 7.637, 21.873], [7.119, 5.151, 23.635], [7.208, 3.849, 16.692], [8.848, 4.097, 15.294], [8.87, 10.361, 21.681], [0.117, 2.71, 23.685], [8.867, 3.858, 23.262], [9.493, 5.947, 15.738], [8.912, 10.165, 19.554], [3.616, 5.152, 23.636], [8.865, 2.387, 21.873], [2.853, 5.926, 16.305], [3.616, 7.96, 23.688], [7.117, 2.71, 23.691], [9.105, 5.127, 19.45], [0.246, 9.186, 19.57], [5.632, 0.453, 14.571], [8.869, 9.107, 23.264], [0.118, 7.96, 23.687], [0.118, 10.402, 23.638], [5.608, 2.274, 12.702], [1.87, 5.081, 19.602], [0.29, 3.85, 19.444], [8.76, 7.793, 15.772], [7.087, 0.556, 19.995], [8.606, 3.522, 18.143], [9.663, 5.981, 17.663], [0.116, 5.152, 23.636], [1.868, 3.857, 23.262], [7.034, 7.677, 17.31], [3.629, 6.408, 20.084], [7.16, 5.841, 19.733], [7.117, 10.4, 23.638], [3.744, 1.095, 20.049], [2.244, 9.28, 17.832], [8.869, 5.111, 21.678], [3.532, 3.922, 19.676], [1.868, 10.36, 21.681], [5.368, 5.112, 21.679], [5.368, 2.387, 21.875], [9.133, 0.662, 17.877], [5.368, 3.858, 23.262], [7.117, 6.523, 22.162], [2.308, 4.034, 17.171], [0.955, 6.463, 15.508], [0.126, 6.301, 20.082], [1.868, 2.386, 21.873], [5.814, 3.611, 18.14], [3.618, 2.711, 23.688], [3.617, 1.271, 22.164], [5.206, 5.069, 19.443], [7.118, 7.959, 23.689], [1.866, 5.111, 21.679], [1.868, 9.107, 23.263], [1.757, 1.486, 18.293], [3.534, 9.116, 19.98], [0.116, 6.522, 22.161], [5.368, 9.108, 23.264], [0.116, 1.272, 22.162], [1.867, 7.638, 21.871], [3.617, 10.401, 23.639], [3.608, 7.729, 16.33], [1.585, 3.692, 14.642], [3.599, 7.778, 18.497], [4.504, 5.915, 17.762], [7.116, 1.272, 22.164], [3.617, 6.523, 22.161], [5.269, 10.201, 19.585], [3.862, 2.345, 18.139], [7.73, 9.64, 14.53], [5.96, 3.086, 15.139], [1.503, 1.419, 11.234], [-0.036, 1.121, 20.078], [0.206, 8.108, 17.663], [7.217, 5.758, 16.593], [3.559, 5.577, 14.437], [4.89, 0.414, 17.762], [9.896, 10.432, 10.613], [2.291, 7.158, 13.342], [8.411, 8.532, 18.452], [4.076, 9.931, 15.896], [1.915, 6.536, 18.131], [6.266, 8.83, 15.989], [9.981, 2.377, 14.195], [0.342, 2.303, 16.321], [5.601, 8.355, 18.635], [3.668, 3.472, 13.934], [9.968, 10.315, 14.456]]}, "notes_on_the_results": {"known_limit": "Where our DFT code holds a lanthanide's 4f shell in the core, it uses pslibrary's PAW files with an added f projector. That projector was set by agreement with VASP, so a repeat in VASP isn't wholly independent. "}, "run_times": ["melt and quench of 2 cells with the learned potential PET-MAD, 64 runs (164 atoms): 3,923 to 6,856 s each on 4 vCPUs (AMD EPYC).", "r²SCAN relaxation in VASP, 127 runs (164 atoms): 1,276 to 7,498 s each on 16 vCPUs (AMD EPYC, Intel Xeon).", "HSE06 single point in VASP, 4 runs (164 atoms): 1,474 to 2,266 s each on 16 vCPUs (AMD EPYC)."]}